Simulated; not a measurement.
{"formula": "Mg4RhAu3", "space_group": "P4/mmm", "property": "relaxed structure and formation energy", "method": {"name": "r²SCAN", "program": "dft", "known_error": "On alloys and other crystals with few anions or none in our tests, it missed measured formation enthalpies by 0.05 eV per atom and volumes by 1.5% on average. Its competing phases and elements may have used any of our builds. Put on one zero, their energies agreed within 0.13 meV per atom in nine of ten, but about one magnetic run in fifty ended in another state."}, "notes": ["A learned potential took the relaxation's first steps, and DFT finished it. No distortion of lower symmetry was looked for, except any that an order of spins or orbitals brings, so the crystal may be unstable against one.", "The values with spin–orbit coupling rest on a further run, with no atom moved. All the others leave it out.", "The hull is built from a list of measured and predicted phases of these elements, in the same method. Most of those were relaxed by a learned potential and then loosely by DFT, which in a few left the potential's cell as it was.", "In our tests the cohesive energies of 22 transition metals missed by 0.4 eV per atom on average, and a compound carries its elements' errors in proportion.", "The states at the Fermi level are averaged over about 0.1 eV.", "A label such as Mg1 counts that element's sites, in the structure's order.", "The formation energy is relative to hcp Mg, fcc Rh and fcc Au.", "Our list of phases has no other structure of this formula, so none was compared."], "values": {"formation_energy_eV_per_atom": -0.592, "energy_above_hull_meV_per_atom": 8, "cohesive_energy_eV_per_atom": 3.41, "band_gap_eV": 0.0, "states_at_fermi_level_per_eV_per_atom": 0.28, "unenhanced_sommerfeld_coefficient_mJ_per_K2_per_mol_of_atoms": 0.66, "density_g_per_cm3": 9.8, "volume_Å3_per_atom": 16.75, "magnetic_order": "none", "formation_energy_with_spin_orbit_eV_per_atom": -0.597, "band_gap_with_spin_orbit_eV": 0.0, "states_at_fermi_level_with_spin_orbit_per_eV_per_atom": 0.28, "dimensions_of_bonding": 3, "is_polar": false, "nearest_neighbours_Å": {"Mg–Rh": 2.69, "Mg–Au": 2.82}, "neighbours": {"Mg1": "4 Rh at 2.69 Å, 4 Au at 2.82 Å and 5 Mg (1 at 2.89 and 4 at 3.21 Å)", "Mg2": "8 Au at 2.83 Å and 4 Mg at 3.21 Å", "Rh": "8 Mg at 2.69 Å and 2 Au at 3.11 Å", "Au1": "8 Mg at 2.83 Å and 4 Au at 3.21 Å", "Au2": "8 Mg (4 at 2.82 and 4 at 2.83 Å), 1 Rh at 3.11 Å and 4 Au at 3.21 Å"}, "shortest_distances_of_other_pairs_Å": {"Rh–Rh": 3.21}, "lowest_mixture_of_other_formulas": [{"formula": "MgAu", "space_group": "Pm-3m", "share_of_atoms": 0.5, "formation_energy_eV_per_atom": -0.61, "structure_is_from": "the Materials Project"}, {"formula": "Mg2RhAu", "space_group": "P4/mmm", "share_of_atoms": 0.5, "formation_energy_eV_per_atom": -0.59, "structure_is_from": "OQMD"}], "energy_above_that_mixture_meV_per_atom": 8}, "structure": {"cell": {"a": 3.214, "c": 12.971}, "sites": [["Mg", "2g", 0, 0, 0.1114], ["Mg", "2g", 0, 0, 0.3702], ["Rh", "1c", 0.5, 0.5, 0], ["Au", "1d", 0.5, 0.5, 0.5], ["Au", "2h", 0.5, 0.5, 0.2396]], "relaxed_in": "r²SCAN", "before_relaxation": {"source": "a calculated one from the Alexandria database", "space_group": "P4/mmm", "cell": {"a": 3.255, "c": 13.036}, "sites": [["Mg", "2g", 0, 0, 0.1113], ["Mg", "2g", 0, 0, 0.3709], ["Rh", "1c", 0.5, 0.5, 0], ["Au", "1d", 0.5, 0.5, 0.5], ["Au", "2h", 0.5, 0.5, 0.2404]]}}, "notes_on_the_results": {"notes": ["No lower state came from starting with parallel or opposed spins."]}, "run_times": {"relaxation_and_ground_state": ["The learned potential PET-MAD, first guess at the structure, which DFT may not use (8 atoms): 11 s on 4 vCPUs (Intel Xeon).", "r²SCAN single point, 9 runs: from 7 s (8 atoms, 256 k-points, light settings) to 27 s (16 atoms, 128 k-points, spin-polarised, light settings) on 4 vCPUs (AMD EPYC), summing to 2.4 min.", "r²SCAN single point (16 atoms, 128 k-points, spin-polarised, light settings): 11 s on 16 vCPUs (AMD EPYC).", "r²SCAN relaxation (8 atoms, 256 k-points, 5 steps): 16 s on 4 vCPUs (AMD EPYC).", "r²SCAN single point with band energies (8 atoms, 324 k-points, bands at 175 k-points): 15 s on 4 vCPUs (AMD EPYC).", "r²SCAN single point with density of states (8 atoms, 243 k-points, 1,944-point k-mesh for the density of states): 16 s on 4 vCPUs (AMD EPYC).", "r²SCAN+SOC single point with density of states (8 atoms, 243 k-points, 1,944-point k-mesh for the density of states): 23 s on 16 vCPUs (AMD EPYC).", "Together these used 23 vCPU-minutes."]}}